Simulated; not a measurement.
{"formula": "Zr2IrGa", "space_group": "P2_1/m", "property": "Bader charges", "method": {"name": "r²SCAN, with Bader's analysis of the density", "program": "our DFT code", "known_error": "In our tests on over 100 crystals, our DFT code's and VASP's mean charges of an element differed by 0.01 e in the median, and by about 0.3 e at most, in perchlorates, where our DFT code's match a calculation with all the electrons."}, "notes": ["A Bader charge is not an oxidation state: in a salt it's usually smaller, and in an alloy it also counts how the atoms share the space.", "Our own script averages the atoms' charges, and gives any maximum of the density on a bond between two like atoms of a non-metal or metalloid to those atoms.", "Electrons between the atoms, as in an electride, count as an atom's unless the density has a maximum there.", "The values leave out spin–orbit coupling."], "structure": {"cell": {"a": 5.501, "b": 4.197, "c": 7.067, "beta": 110.38}, "sites": [["Zr", "2e", 0.2012, 0.25, 0.4376], ["Zr", "2e", 0.2316, 0.25, 0.9155], ["Ir", "2e", 0.6539, 0.25, 0.2918], ["Ga", "2e", 0.6798, 0.25, 0.7879]], "relaxed_in": "r²SCAN", "starting_structure": "a calculated one from the Alexandria database"}, "values": {"mean_charges_e": {"Zr": 1.61, "Ir": -2.33, "Ga": -0.89}, "mean_basin_volumes_Å3": {"Zr": 14.5, "Ir": 27.0, "Ga": 20.4}}, "ground_state": {"method": "r²SCAN", "program": "our DFT code", "energy_above_hull_meV_per_atom": 9, "magnetic_order": "none"}, "run_times": {"this_property": ["Our DFT code, r²SCAN single point with Bader charges (8 atoms, 560 k-points): 12 s on 16 vCPUs (AMD EPYC)."]}}